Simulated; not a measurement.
{"formula": "CaSb2O6", "space_group": "P-31m", "property": "vacancy", "of": {"defect": "Ca vacancy", "charge": 0}, "method": {"name": "r²SCAN supercell, relaxed in a fixed cell", "program": "dft", "known_error": "In 25 pure metals the vacancy's energy was 0.3 eV from the measured one on average and up to 1.1 eV off, and five vacancies other than O's in compounds with a gap were 0.2 to 1.1 eV too low; no alloy or metallic compound was checked, and of magnetic compounds only two oxides, whose O vacancies were 0.3 and 0.9 eV too high."}, "notes": ["It is in a supercell of 72 atoms that repeats every 10.1 Å.", "In the compound the chemical potential of Ca is at most its element's, and wherever it is lower, the vacancy costs less by as much.", "Only the neutral defect was calculated, though in a crystal with a gap a charged one may cost less.", "The values leave out spin–orbit coupling.", "The remaining notes are on the crystal's structure and ground state.", "The gap in r²SCAN is typically 20 to 30% too narrow, by our tests."], "caution": "Some of these results are doubtful; see the notes after them.", "structure": {"cell": {"a": 5.257, "c": 5.032}, "sites": [["Ca", "1a", 0, 0, 0], ["Sb", "2d", "1/3", "2/3", 0.5], ["O", "6k", 0.3682, 0, 0.2832]], "relaxed_in": "r²SCAN", "starting_structure": "a measured one from the Crystallography Open Database"}, "values": {"formation_energy_with_its_atom_put_in_its_element_eV": 13.05, "the_same_with_no_atom_moved_eV": 13.21, "element_as": "fcc Ca (space group Fm-3m)", "change_of_net_moment_muB": 2.0}, "ground_state": {"method": "r²SCAN", "program": "dft", "energy_above_hull_meV_per_atom": 0, "magnetic_order": "none"}, "notes_on_the_results": {"notes": ["Relaxing moves the nearest atoms: 6 O by 0.05 Å outwards.", "The crystal's gap in r²SCAN is 3.66 eV, and the vacancy leaves 2.0 empty states about 0.1 eV above the valence band.", "Many real oxides, nitrides and halides trap a hole on one or two anions beside a cation's vacancy, and a functional without exact exchange tends to spread it. So such a vacancy's empty levels may lie much deeper in the gap, and nothing here shows that it is a shallow acceptor.", "A learned potential (PET-OMat) gave DFT its first guess, and found no other low minimum by pushing the atoms around this vacancy. Two further starting structures for DFT had a new bond between two of the vacancy's anions. Those gave no clearly lower form."]}, "run_times": {"this_property": ["The learned potential PET-OMat, relaxations of a supercell with a vacancy (71 atoms, 1 defect position): 38 s on 16 vCPUs (Intel Xeon).", "r²SCAN relaxation in a fixed cell, 7 runs (2×2×2 k-mesh): from 12 s (72 atoms, 5 steps) to 50 s (71 atoms, spin-polarised, 5 steps) on 16 vCPUs (AMD EPYC), summing to 3.9 min.", "r²SCAN single point, 14 runs (71 atoms, spin-polarised): from 17 s to 49 s (both of those: 2×2×2 k-mesh) on 16 vCPUs (AMD EPYC), summing to 6.8 min.", "r²SCAN single point (9 atoms, 6×6×6 k-mesh): 9 s on 4 vCPUs (AMD EPYC).", "Together these used 3.0 vCPU-hours.", "Its runs, timed or not, include those on the perfect crystal, but not any shared ones behind its element's energy."]}}